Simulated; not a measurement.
{"formula": "TiCu2Au3", "space_group": "P4/mmm", "property": "a calculation that gave no result", "of": {"calculation": "magnetocrystalline anisotropy", "settings": {"functional": "r2SCAN", "self-consistent": false}}, "method": {"name": "magnetocrystalline anisotropy, for the crystal as relaxed in r²SCAN", "program": "dft"}, "notes": ["The remaining notes are on the crystal's structure and ground state.", "r²SCAN can give a metal moments that are too large, or that the real one lacks, and can choose the wrong order."], "caution": "The crystal's structure or ground state is in some doubt; see the notes after the results.", "structure": {"cell": {"a": 3.055, "c": 9.851}, "sites": [["Ti", "1a", 0, 0, 0], ["Cu", "2g", 0, 0, 0.344], ["Au", "1d", 0.5, 0.5, 0.5], ["Au", "2h", 0.5, 0.5, 0.1826]], "relaxed_in": "r²SCAN", "starting_structure": "a calculated one from the Alexandria database"}, "ground_state": {"method": "r²SCAN", "program": "dft", "energy_above_hull_meV_per_atom": 64, "magnetic_order": "ferromagnetic", "kind_of_order_is_decided_in_this_method": false}, "notes_on_the_results": {"notes": ["The anisotropy is not settled, since the spins' response to spin–orbit coupling could not be solved.", "The remaining notes are on the crystal's structure and ground state.", "The magnetic order is undecided, since the lowest states are too close to rank with confidence."]}, "run_times": {"this_calculation": ["r²SCAN single point with force-theorem magnetic anisotropy, stopped by an error (6 atoms, 432 k-points, spin-polarised): 16 s on 16 vCPUs (AMD EPYC)."]}}